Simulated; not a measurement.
{"formula": "Ba2Fe6O11", "space_group": "Pnnm", "property": "magnetic ordering temperature, exchange couplings and magnons", "method": {"name": "r²SCAN linear response, with a classical Monte Carlo", "program": "The DFT code and UppASD 6.0.2", "known_error": "On insulators it came within a fifth of the measured ordering temperature for 10 of 16 in our first test, but within a quarter for only 3 of 11 in a second, where it gave 0.5 to 5 times the measured one."}, "notes": ["These values belong to the calculated collinear order, which may well not be the real one, and another order would have others.", "The spins are turned slightly, with all the electrons free to relax, and the energy is mapped on E = −Σ J e·e over pairs of unit vectors, so a positive J favours parallel spins.", "The response is on a k-mesh of 24 points, with 772 empty bands and a smearing of 0.05 eV.", "The response leaves out the U with which the crystal was relaxed.", "The model leaves out anisotropy, which can hold a collinear order against a small gain.", "The Curie–Weiss temperature is much rougher than an ordering temperature, and can have the wrong sign where couplings compete.", "The spins' sizes are as the DFT code shares out the whole cell's spin among its atoms, which gives them much of what they induce around them.", "A coupling's neighbours are the number of such pairs that an atom of its first site has, on average.", "With the same couplings, quantum spins S would have mean-field and Curie–Weiss temperatures (S + 1)/S times as large as these classical ones.", "For Cr, Mn, Fe and Ni, r²SCAN's couplings are about 1.1 to 1.7 times too strong (judging by Alaei et al., arXiv:2504.15764). Classical spins order too low, which partly hides that in the temperature.", "An element's sites are numbered as they come in the structure.", "The remaining notes are on the crystal's structure and ground state.", "In our tests on oxides, the gap in r²SCAN with a U missed measured ones by 0.5 eV on average, and was about as often too wide as too narrow.", "r²SCAN+U can choose the wrong magnetic order, or give one to a crystal that really has none."], "caution": "Some of these results are doubtful; see the notes after them.", "values": {"neel_temperature_K": null, "mean_field_temperature_K": null, "curie_weiss_temperature_K": -1330, "model_keeps_the_order": false, "magnon_bandwidth_meV": null, "mean_spins_as_shares_of_the_whole_spin_μB": {"Fe1": 4.43, "Fe2": 4.51, "Fe3": 4.37, "Fe4": 4.14, "Fe5": 4.1}, "chief_couplings": [{"pair": "Fe1–Fe3", "distance_Å": 2.96, "neighbours": 1, "spins": "parallel", "J_meV": 6.9}, {"pair": "Fe1–Fe3", "distance_Å": 2.96, "neighbours": 1, "spins": "opposed", "J_meV": 2.2}, {"pair": "Fe2–Fe3", "distance_Å": 3.0, "neighbours": 2, "spins": "opposed", "J_meV": -11.1}, {"pair": "Fe2–Fe3", "distance_Å": 3.0, "neighbours": 2, "spins": "parallel", "J_meV": -1.3}, {"pair": "Fe3–Fe3", "distance_Å": 3.01, "neighbours": 1, "spins": "opposed", "J_meV": -9.6}, {"pair": "Fe4–Fe4", "distance_Å": 3.18, "neighbours": 1, "spins": "opposed", "J_meV": -64.7}, {"pair": "Fe5–Fe5", "distance_Å": 3.18, "neighbours": 2, "spins": "opposed", "J_meV": -82.5}, {"pair": "Fe5–Fe5", "distance_Å": 3.68, "neighbours": 1, "spins": "opposed", "J_meV": -107.3}, {"pair": "Fe2–Fe4", "distance_Å": 3.34, "neighbours": 2, "spins": "opposed", "J_meV": -54.7}, {"pair": "Fe2–Fe4", "distance_Å": 3.34, "neighbours": 2, "spins": "parallel", "J_meV": -37.8}, {"pair": "Fe3–Fe4", "distance_Å": 3.36, "neighbours": 2, "spins": "opposed", "J_meV": -43.1}, {"pair": "Fe3–Fe4", "distance_Å": 3.43, "neighbours": 2, "spins": "opposed", "J_meV": -54.4}, {"pair": "Fe4–Fe5", "distance_Å": 3.45, "neighbours": 1, "spins": "opposed", "J_meV": -119.8}, {"pair": "Fe1–Fe4", "distance_Å": 3.45, "neighbours": 2, "spins": "opposed", "J_meV": -64.0}, {"pair": "Fe1–Fe4", "distance_Å": 3.45, "neighbours": 2, "spins": "parallel", "J_meV": -46.4}]}, "structure": {"cell": {"a": 5.193, "b": 23.08, "c": 8.928}, "sites": [["Ba", "4g", 0.0318, 0.1541, 0], ["Ba", "4g", 0.3891, 0.6402, 0], ["Fe", "2a", 0, 0, 0], ["Fe", "2c", 0, 0.5, 0], ["Fe", "4e", 0, 0, 0.3317], ["Fe", "8h", 0.0082, 0.4265, 0.3222], ["Fe", "8h", 0.1145, 0.2858, 0.2062], ["O", "4g", 0.0621, 0.2962, 0], ["O", "4g", 0.3232, 0.0546, 0], ["O", "4g", 0.33, 0.455, 0], ["O", "8h", 0.0115, 0.6537, 0.3202], ["O", "8h", 0.0291, 0.7856, 0.2621], ["O", "8h", 0.1457, 0.9496, 0.1632], ["O", "8h", 0.1797, 0.5487, 0.1579]], "relaxed_in": "r²SCAN+U (U = 2.5 eV on Fe)", "starting_structure": "a calculated one from the Materials Project"}, "ground_state": {"method": "r²SCAN+U", "program": "dft", "energy_above_hull_meV_per_atom": 10, "magnetic_order": "antiferromagnetic"}, "notes_on_the_results": {"notes": ["In this calculation it is an insulator. The moments on O3 (0.12 μB), O6 (0.15 μB) and O7 (0.15 μB) count as induced, and not as spins.", "All of one atom's couplings add up to: Fe1 +51.2, Fe2 +49.4, Fe3 +222, Fe4 +306, Fe5 +400 meV. In such a sum each counts as positive where it favours this order. The model fades them out between 7 and 14 Å, and each sum is of the faded ones, though the chief couplings are given whole. Pairs that the crystal's symmetry relates have different couplings in this order, which no Heisenberg model on a rigid lattice would give. The couplings are therefore averaged, and then add up to: Fe1 +0.50, Fe2 −5.48, Fe3 +209, Fe4 +286, Fe5 +400 meV. In the model, parallel spins lie 306 meV per spin above this order, with the structure held.", "Cooled in UppASD, the model ends in a spiral or canted state, 12 meV per spin below this order. That gain is 8.5% of the cooled state's energy. In that state the Fe2–Fe4 pairs at 3.34 Å that are parallel in this order have a mean cosine of −0.53, and the Fe1–Fe4 pairs at 3.45 Å that are parallel in this order have a mean cosine of −0.53. That is for the averaged couplings. With those that were calculated, a small turn lowers this order's energy markedly, so a canted state or another order may lie lower.", "In a classical Monte Carlo (UppASD) the cooled state orders at 686 K, against 1330 K in mean field. Since that state isn't the collinear order that was calculated, neither of its temperatures is given as a value. Couplings from small turns may not hold so far from the calculated order, so they suggest only that turning some spins would lower it.", "The remaining notes are on the crystal's structure and ground state.", "A non-collinear magnetic order, of which none was calculated, is likely to be lower.", "In its magnetic order, a distortion shifts atoms by up to 0.03 Å, which is averaged out in the structure that is given."]}, "run_times": {"this_property": ["r²SCAN single point (76 atoms, 18 k-points, spin-polarised, light settings): 57 s on 16 vCPUs (AMD EPYC).", "r²SCAN single point with exchange couplings (76 atoms, 24 k-points, spin-polarised): 2.2 h on 32 vCPUs (Intel Xeon).", "UppASD, classical Heisenberg Monte Carlo temperature scan with the model's ground state (24 spins and 3,154 couplings per cell, supercells of some thousands of spins): 80 s on 16 vCPUs (AMD EPYC).", "Together these used 72 vCPU-hours."]}}